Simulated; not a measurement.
{"property": "adsorption energy", "adsorbate": "EtOH", "adsorbate_name": "ethanol", "adsorbate_formula": "C2H6O", "surface": "bare tetragonal SrTiO₃(001), TiO₂-ended", "series": ["Adsorption of water and the alcohols, ROH, on bare tetragonal SrTiO₃(001), TiO₂-ended, changing the group R", "Adsorption of EtOH on bare TiO₂ and SrTiO₃, changing the form and face"], "definition": "The energy of the slab with one adsorbate, less those of the relaxed clean slab and the free adsorbate, so that a negative one means binding. It has no zero-point, thermal or spin–orbit term.", "method": "Plane-wave PAW DFT, with a dipole correction and Gaussian smearing of 0.01 eV, extrapolated to none. r²SCAN+rVV10 relaxed the slabs at a cutoff of 570 eV with a shifted 2×2 mesh. rev-vdW-DF2, RPBE-D3, HSE06-D3 and ωB97M-V are self-consistent single points on those structures, at 510 eV (570 for ωB97M-V). D3 is the dftd3 library's, with zero damping for RPBE and Becke–Johnson damping for HSE06. The free adsorbate is in a box, at Γ, relaxed from a conformer that the learned potential OrbMol chose. The DFT code's cutoffs are the middle of a smooth edge, and its single points have its search for lower electronic states. The slab's runs have no spin, and that with the adsorbate was tested for a magnetic state.", "slab": "The slab was cut from the bulk crystal, with 5 planes, of which the lowest 2 are held. Its back is bare and relaxed. Its cell has 24 Ti, 64 O and 16 Sr, and one adsorbate on one side, which is 0.83 per nm².", "search": "The learned potential PET-MAD with D3 proposed poses from 80 starts and 48 further moves. DFT took a few steps in 10 trials, and went on to relax 4. The search was for the whole molecule, and didn't look for its reactions, whose products may lie much lower. Starts were put in contact, so a barrier may lie between the gas and a structure here.", "known_errors": "Against 25 measured energies of small molecules on bare MgO, TiO₂ and ZnO, r²SCAN+rVV10 passed our check. It missed them by 0.12 eV on average (20% of their mean), always binding too strongly, and changes between like cases by 0.08 eV (23%). The other methods' errors in the energies were 9% in rev-vdW-DF2, 17% in RPBE-D3, 24% in HSE06-D3 and 19% in ωB97M-V. In 76 adsorptions of molecules on silicon and, less often, its oxide and nitride, mostly weak ones, the mean differences from our values corrected to CCSD(T) were 8% (0.05 eV) for r²SCAN+rVV10, 10% for rev-vdW-DF2, 12% for ωB97M-V, 15% for RPBE-D3 and 17% for HSE06-D3. In 70 random cases, two searches that were at least as thorough as this one differed by over 0.05 eV in five (by up to 1.2 eV, or about 50%), and in a sixth only one of them found a minimum with the molecule whole. So a lower structure is missed in a few per cent or more. In 25 cases, 1.3 to 2 times the area moved the energy by 0.02 eV on average (1%), and 0.19 at most. In 27 cases on nine crystalline faces, a slab half as thick again moved it by 0.01 eV on average (1%) and 0.08 at most, but on rutile TiO₂(110) the thickness moved it by up to 0.3 eV (12%).", "notes": ["This slab is the plain cut of the crystal's low-temperature form, and leaves out any reconstruction of the real face."], "adsorption_energy_eV": {"r²SCAN+rVV10": -1.23, "rev-vdW-DF2": -1.07, "RPBE-D3": -1.01, "HSE06-D3": -1.27, "ωB97M-V": -1.27}, "agreement": "The 5 functionals agree on the sign. They span 0.26 eV, or 21% of r²SCAN+rVV10's value.", "log10_of_the_desorption_rate_per_s": {"about": "Only an estimate, which takes the binding energy for the barrier. Its prefactor of 1e16 per second is assumed, and could be off by two or three powers of ten. Each 0.1 eV of error in the energy is about another, and r²SCAN+rVV10 mostly binds too strongly, so the true rate is probably higher, and may lie outside the range. A reaction may come first.", "150 °C": {"r²SCAN+rVV10": 1, "range_over_the_functionals": [1, 4]}, "300 °C": {"r²SCAN+rVV10": 5, "range_over_the_functionals": [5, 7]}}, "in_r²SCAN+rVV10": {"geometry": {"about": "A bond here is a distance within 0.4 Å of the sum of two covalent radii, or 0.3 Å with H.", "binding": "Its O is bonded to 1 Ti of the surface. It donates 1 hydrogen bond.", "bonds_to_the_surface": {"adsorbate O (which had bonds to 1 C and 1 H) to surface Ti (which had bonds to 5 O)": {"ang": [2.15], "bond_index_ICOBI": [0.32]}}, "hydrogen_bonds_ang": [{"adsorbate O–H···O": 1.9}], "height_of_its_lowest_O_over_the_outermost_O_and_Ti_ang": 2.11, "its_most_changed_bonds_free_and_adsorbed_ang": {"C–O": [[1.426, 1.447]], "O–H": [[0.96, 0.981]]}, "angles_free_and_adsorbed_deg": {"at its bonded O": [[108.3], [109.5]]}, "largest_move_in_the_slab_but_for_H_ang": {"Ti": 0.12}, "shortest_distance_to_its_periodic_images_ang": 7.58}, "parts_of_the_energy_eV": {"straining_the_slab": 0.16, "straining_the_adsorbate": 0.04, "joining_the_two_in_those_shapes": -1.43}, "rVV10's_term_within_the_whole_eV": -0.25, "bader_charges_e": {"net_on_the_adsorbate's_atoms": 0.04, "at_its_closest_bonds_before_and_after": {"adsorbate O (which had bonds to 1 C and 1 H)": [-1.11, -1.17], "surface Ti (which had bonds to 5 O)": [2.29, 2.31]}}, "dipole_of_the_free_adsorbate_debye": 1.54, "shift_of_the_vacuum_level_on_adsorption_eV": -0.43, "structure": {"about": "In Å, from the slab's nearest atom, with z along the outward normal.", "cell_ang": [[11.005, 0.0, 0.0], [0.0, 11.005, 0.0], [0.0, 0.0, 29.0]], "adsorbate": ["C -1.28 3.46 2.93", "C -0.41 2.24 2.83", "O -1.08 1.24 2.03", "H -2.25 3.20 3.35", "H -1.43 3.91 1.95", "H -0.81 4.20 3.58", "H 0.55 2.47 2.36", "H -0.22 1.80 3.82", "H -0.43 0.55 1.77"], "nearest_atoms_of_the_slab": ["O 0.00 0.00 0.00", "Ti -1.59 1.46 -0.04", "O -0.02 2.82 -0.13", "O -2.79 2.82 -0.06", "O -2.79 5.56 -0.02", "O -0.04 5.54 -0.04", "O -2.79 0.07 -0.08", "Ti 1.23 4.18 -0.16", "Ti 1.24 -1.36 -0.15", "O 2.72 2.81 -0.04", "Ti -4.30 4.21 -0.15", "Ti -1.53 6.92 -0.14", "O 2.73 0.06 -0.04", "O -0.01 -2.73 -0.08", "Sr -1.49 4.15 -1.90"]}}, "orbital_levels_from_the_vacuum_eV": {"about": "A thin slab's edges differ from a thick crystal's, and may be those of either face. An empty level within 1.2 eV of the vacuum is left out.", "r²SCAN+rVV10": {"clean_slab_over_the_whole_zone": {"highest_filled": -5.5, "lowest_empty": -3.78}, "free_adsorbate": {"highest_filled": -6.51}, "clean_slab_on_the_mesh": {"highest_filled": -5.65, "lowest_empty": -3.76}, "with_the_adsorbate_on_the_mesh": {"highest_filled": -5.23, "lowest_empty": -3.33, "shares_of_those_on_the_adsorbate": [0.0, 0.0]}}, "HSE06": {"clean_slab_over_the_whole_zone": {"highest_filled": -6.16, "lowest_empty": -3.3}, "free_adsorbate": {"highest_filled": -7.46}, "clean_slab_on_the_mesh": {"highest_filled": -6.31, "lowest_empty": -3.28}, "with_the_adsorbate_on_the_mesh": {"highest_filled": -5.9, "lowest_empty": -2.86, "shares_of_those_on_the_adsorbate": [0.0, 0.0]}}}, "runs_below": "They are those on the slab with its adsorbate, and any that ran out of memory. The references' had like inputs, and are left out with their warnings. The first steps were stopped after six on purpose, which the DFT code can call a failure.", "run_times": ["search for poses with the learned potential PET-MAD-S 1.6.0 and D3 (113 atoms): 1,402 s on 16 vCPUs (AMD EPYC).", "r²SCAN+rVV10 first steps from several poses in the DFT code, 3 runs (113 atoms): 507 to 980 s each on 8 vCPUs (AMD EPYC).", "r²SCAN+rVV10 relaxation, 4 runs (113 atoms): 303 to 637 s each on 8 vCPUs (AMD EPYC).", "r²SCAN+rVV10 single point, 2 runs (113 atoms): 219 to 424 s each on 16 vCPUs (AMD EPYC).", "rev-vdW-DF2 and RPBE single points (113 atoms): 95 s on 8 vCPUs (AMD EPYC).", "run in the DFT code that needed more memory, 4 runs: 543 to 1,172 s each on 8 vCPUs (AMD EPYC, Intel Xeon).", "HSE06 single point (113 atoms): 1,151 s on 16 vCPUs (Intel Xeon).", "ωB97M-V single point (113 atoms): 6,332 s on 16 vCPUs (Intel Xeon)."]}